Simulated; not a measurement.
{"formula": "C9H18N2O2", "space_group": "P-1", "property": "spin–orbit splittings at the band edges", "method": {"name": "r²SCAN with spin–orbit coupling", "program": "dft", "known_error": "In our tests on 11 semiconductors with no atom heavier than tellurium, r²SCAN's split-off energies were typically 5% under the measured ones (in Carrier and Wei, arXiv:cond-mat/0403409), while its gaps are usually too narrow, and its spin splittings have had only one test against measurement (Sakano et al., arXiv:1205.3005)."}, "notes": ["The bands, and so the gap, were made self-consistent with spin–orbit coupling, with no atom moved.", "The crystal has an inversion, which with time reversal keeps every level twofold, so no band's spins are split.", "Coordinates of k are in the reciprocal axes of the conventional cell.", "The remaining notes are on the crystal's structure and ground state.", "In a crystal of molecules, the gap in r²SCAN+rVV10 was typically 35 to 45% narrower than by G₀W₀ in our tests."], "structure": {"cell": {"a": 4.855, "b": 8.549, "c": 11.921, "alpha": 91.11, "beta": 93.38, "gamma": 91.57}, "sites": [["C", "2i", 0.0556, 0.3888, 0.294], ["C", "2i", 0.0707, 0.1082, 0.3576], ["C", "2i", 0.0934, 0.6614, 0.9089], ["C", "2i", 0.104, 0.7467, 0.6553], ["C", "2i", 0.1491, 0.3566, 0.1756], ["C", "2i", 0.203, 0.6954, 0.5416], ["C", "2i", 0.3091, 0.8515, 0.051], ["C", "2i", 0.3066, 0.2106, 0.8202], ["C", "2i", 0.4366, 0.2428, 0.7096], ["H", "2i", 0.0298, 0.1157, 0.055], ["H", "2i", 0.0709, 0.5071, 0.7078], ["H", "2i", 0.0455, 0.9861, 0.6045], ["H", "2i", 0.0271, 0.6605, 0.4841], ["H", "2i", 0.1387, 0.0646, 0.2774], ["H", "2i", 0.1267, 0.2824, 0.8293], ["H", "2i", 0.2383, 0.4178, 0.3497], ["H", "2i", 0.2549, 0.1349, 0.4129], ["H", "2i", 0.2721, 0.4567, 0.1489], ["H", "2i", 0.2791, 0.2547, 0.173], ["H", "2i", 0.2414, 0.0878, 0.8241], ["H", "2i", 0.2859, 0.7771, 0.7117], ["H", "2i", 0.29, 0.2154, 0.6385], ["H", "2i", 0.3158, 0.7902, 0.5026], ["H", "2i", 0.3377, 0.5952, 0.5489], ["H", "2i", 0.3824, 0.8285, 0.2988], ["H", "2i", 0.5009, 0.3659, 0.7052], ["H", "2i", 0.5046, 0.6454, 0.0448], ["O", "2i", 0.2555, 0.5551, 0.9256], ["O", "2i", 0.2868, 0.9831, 0.0945], ["N", "2i", 0.1183, 0.8031, 0.9639], ["N", "2i", 0.5032, 0.7521, 0.0838]], "relaxed_in": "r²SCAN+rVV10", "starting_structure": "a measured one from the Crystallography Open Database"}, "values": {"r²SCAN_gap_without_the_coupling_eV": 4.58, "r²SCAN_gap_with_the_coupling_eV": 4.58, "valence_top_at": "zone-boundary point k = (0, 0.5, −0.5)", "conduction_bottom_at": "near k = (−0.5, 0.5, 0.33)", "valence_spin_splitting_meV": 0, "valence_spin_splitting_coefficient_α_eV_Å": 0, "conduction_spin_splitting_meV": 0, "conduction_spin_splitting_coefficient_α_eV_Å": 0}, "ground_state": {"method": "r²SCAN+rVV10", "program": "dft", "energy_above_hull_meV_per_atom": 70, "magnetic_order": "none"}, "notes_on_the_results": {"notes": ["Without the coupling, neither edge is a threefold level that lies clear of the other bands, so no split-off energy is given.", "The remaining notes are on the crystal's structure and ground state.", "Its volume ends 6% smaller than in the measured structure from which it began. The calculation leaves out thermal and zero-point expansion."]}, "run_times": {"this_property": ["r²SCAN single point, 2 runs (62 atoms): 8 s (20 k-points) and 18 s (96 k-points) on 16 vCPUs (AMD EPYC).", "r²SCAN single point with band energies, 3 runs (62 atoms, 20 k-points): from 15 s (bands at 81 k-points) to 21 s (bands at 60 k-points) on 16 vCPUs (AMD EPYC), summing to 51 s.", "r²SCAN+SOC single point with band energies (62 atoms, 20 k-points, with a search for the band edges over many further k-points): 22 s on 16 vCPUs (AMD EPYC).", "Together these used 26 vCPU-minutes."]}}